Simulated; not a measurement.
{"formula": "LiBO2", "space_group": "I-42d", "property": "phonon spectrum", "method": {"name": "harmonic phonons by finite displacements in r²SCAN", "program": "The DFT code for the forces and phonopy 4.13 for the interpolation, with our own scripts for the force constants and sums", "known_error": "In our tests of r²SCAN on insulators without moments, the highest optical frequency at Γ, without any longitudinal shift, was typically 1.3% from the measured one (91 crystals) and the entropy at 298 K 1.2% (62), with nine in ten within about 6 and 4%, but one soft polar mode was 30% too low."}, "notes": ["The force constants are from frozen waves at 13 distinct wavevectors, on a superlattice that is at least 16 Å across.", "The LO–TO splitting is from Born charges and ε∞ found by perturbation theory with r²SCAN.", "The optical frequencies at Γ are without the shift of the longitudinal modes.", "The sums over the modes are given whether or not the crystal survives to each temperature, and leave out anharmonicity and thermal expansion.", "An instability between the calculated wavevectors could be missed, as could a weak one to a uniform strain.", "The Debye temperature is that of a Debye spectrum with the same mean frequency, and can lie far from the usual one, which rests on the sound waves.", "The dispersion's lines are in the reciprocal axes of the conventional cell, and run from Γ up to the wave that doubles the primitive cell. A point with * is interpolated, which is least sure for the lowest branches, and can make a real mode imaginary. At ζ = 0 the longitudinal modes have their shift for that direction.", "Wavevectors q are in the reciprocal axes of the conventional cell.", "The remaining notes are on the crystal's structure and ground state.", "The measured crystal that matches it was made under high pressure, and may be only metastable at normal pressure.", "The gap in r²SCAN is typically 20 to 30% too narrow, by our tests."], "values": {"has_imaginary_modes": false, "highest_frequency_cm-1": 1211, "optical_frequencies_at_gamma_cm-1": [307, 354, 354, 396, 487, 487, 515, 515, 518, 585, 687, 701, 765, 765, 840, 855, 855, 953, 959, 969, 969], "highest_longitudinal_frequency_at_gamma_cm-1": 1211, "frequencies_at_zone_boundary_cm-1": {"q = (1/2, 0, 1/2)": [158, 188, 304, 310, 395, 399, 404, 417, 479, 483, 509, 538, 592, 602, 674, 684, 762, 849, 852, 903, 981, 1004, 1071, 1156], "q = (0, 0, 1)": [204, 204, 307, 307, 394, 394, 448, 448, 469, 469, 580, 580, 580, 580, 591, 591, 791, 791, 852, 852, 1100, 1100, 1104, 1104], "q = (1/2, 1/2, 0)": [214, 214, 286, 286, 376, 376, 428, 428, 505, 505, 508, 508, 556, 556, 674, 674, 843, 843, 859, 859, 1022, 1022, 1093, 1093]}, "dispersion_cm-1": {"(ζ, 0, 0)": {"ζ = 0": [0, 0, 0, 307, 354, 355, 396, 487, 514, 515, 518, 548, 585, 687, 701, 765, 774, 840, 855, 918, 953, 959, 969, 1211], "ζ = 1/4*": [102, 151, 207, 291, 314, 380, 413, 473, 483, 508, 515, 521, 599, 661, 689, 761, 773, 842, 851, 914, 938, 975, 1013, 1197], "ζ = 1/2": [162, 241, 273, 323, 366, 377, 413, 443, 477, 492, 495, 501, 584, 627, 669, 727, 758, 833, 848, 874, 996, 1026, 1061, 1169], "ζ = 3/4*": [192, 246, 264, 316, 388, 419, 430, 430, 465, 483, 518, 553, 572, 598, 630, 662, 768, 804, 849, 859, 1066, 1078, 1094, 1127], "ζ = 1": [204, 204, 307, 307, 394, 394, 448, 448, 469, 469, 580, 580, 580, 580, 591, 591, 791, 791, 852, 852, 1100, 1100, 1104, 1104]}, "(ζ, ζ, 0)": {"ζ = 0": [0, 0, 0, 307, 354, 355, 396, 487, 514, 515, 518, 548, 585, 687, 701, 765, 774, 840, 855, 918, 953, 959, 969, 1211], "ζ = 1/8*": [100, 109, 135, 292, 334, 371, 402, 488, 498, 509, 519, 527, 591, 675, 692, 755, 788, 841, 854, 924, 930, 966, 999, 1201], "ζ = 1/4": [193, 202, 221, 291, 306, 389, 408, 454, 477, 508, 509, 526, 568, 662, 662, 731, 813, 845, 852, 890, 961, 991, 1029, 1178], "ζ = 3/8*": [214, 228, 269, 288, 346, 373, 435, 442, 478, 490, 510, 520, 542, 612, 660, 702, 832, 849, 850, 869, 998, 1022, 1052, 1142], "ζ = 1/2": [214, 214, 286, 286, 376, 376, 428, 428, 505, 505, 508, 508, 556, 556, 674, 674, 843, 843, 859, 859, 1022, 1022, 1093, 1093]}, "(0, 0, ζ)": {"ζ = 0": [0, 0, 0, 354, 354, 396, 406, 487, 487, 515, 515, 518, 585, 701, 712, 765, 765, 855, 855, 953, 959, 969, 969, 1145], "ζ = 1/4*": [95, 95, 115, 348, 348, 378, 401, 482, 482, 523, 523, 526, 578, 692, 723, 740, 740, 856, 856, 903, 992, 992, 1005, 1141], "ζ = 1/2": [172, 172, 222, 341, 341, 345, 389, 475, 475, 533, 539, 539, 567, 662, 685, 685, 745, 853, 854, 854, 1043, 1043, 1046, 1135], "ζ = 3/4*": [202, 202, 294, 318, 366, 366, 403, 462, 462, 520, 559, 559, 566, 617, 627, 627, 768, 817, 852, 852, 1077, 1085, 1085, 1125], "ζ = 1": [204, 204, 307, 307, 394, 394, 448, 448, 469, 469, 580, 580, 580, 580, 591, 591, 791, 791, 852, 852, 1100, 1100, 1104, 1104]}}, "density_of_states": {"bin_width_cm-1": 100, "percent_of_modes": [0, 4, 9, 12, 16, 15, 8, 6, 13, 3, 10, 4, 0]}, "mean_frequency_cm-1": 613, "mean_frequency_by_element_cm-1": {"Li": 441, "B": 840, "O": 586}, "debye_temperature_of_the_mean_frequency_K": 1176, "widest_gap_cm-1": 0, "zero_point_energy_meV_per_atom": 114.1, "vibrational_free_energy_meV_per_atom": {"50 K": 114, "100 K": 114, "200 K": 111, "298 K": 105, "600 K": 58, "1000 K": -53}, "vibrational_entropy_J_per_K_mol_atoms": {"50 K": 0.1, "100 K": 0.9, "200 K": 4.4, "298 K": 8.7, "600 K": 20.7, "1000 K": 32.0}, "isochoric_heat_capacity_J_per_K_mol_atoms": {"50 K": 0.4, "100 K": 2.4, "200 K": 8.4, "298 K": 13.3, "600 K": 20.5, "1000 K": 23.1}, "isochoric_specific_heat_at_298_K_J_per_g_K": 1.07, "mean_on_site_force_constant_N_per_m": {"Li": 87, "B": 495, "O": 387}, "rms_displacement_along_one_axis_at_298_K_Å": {"Li": 0.099, "B": 0.059, "O": 0.063}, "rms_displacement_along_one_axis_at_0_K_Å": {"Li": 0.079, "B": 0.048, "O": 0.048}, "rms_displacement_by_axis_at_298_K_Å": {"Li": {"c": 0.12, "perpendicular to c": 0.087}, "B": {"c": 0.06, "perpendicular to c": 0.059}, "O": {"c": 0.068, "perpendicular to c": 0.061}}}, "measured": ["Measured on LiBO2 (P21/c): heat capacity 59.8 J/(mol K) (298.15 K).", "Measured on LiBO2 (P21/c): heat capacity 14.3 cal/(mol K) (298 K).", "Measured on LiBO2 (monoclinic, P21/c): standard entropy 51.7 J/(mol K) (298 K).", "Measured on LiBO2 (P21/c): standard entropy 51.5 J/(mol K) (298.15 K).", "Measured on LiBO2 (P21/c): standard entropy 51.5 J/(mol K), or 12.9 J/(K·mol of atoms) (298.15 K)."], "structure": {"cell": {"a": 4.177, "c": 6.535}, "sites": [["Li", "4a", 0, 0, 0], ["B", "4b", 0, 0, 0.5], ["O", "8d", 0.3412, 0.25, 0.125]], "relaxed_in": "r²SCAN", "starting_structure": "a measured one from the Crystallography Open Database"}, "ground_state": {"method": "r²SCAN", "program": "dft", "energy_above_hull_meV_per_atom": 0, "magnetic_order": "none"}, "notes_on_the_results": {"notes": ["The zone's boundary is listed only where a wave doubles the cell. The softest mode there has 68% of its kinetic energy on O, 17% on Li and 15% on B. O moves furthest.", "The spectrum has no gap wider than 6 cm⁻¹."]}, "run_times": {"this_property": ["r²SCAN single point, 32 runs: from 6 s (8 atoms, 256 k-points) to 19 s (16 atoms, 128 k-points) on 4 vCPUs (AMD EPYC), summing to 7.2 min.", "r²SCAN single point, 86 runs (32 atoms, 64 k-points): 8 to 19 s each on 16 vCPUs, summing to 16 min.", "r²SCAN DFPT permittivity and Born charges with their ground state (8 atoms, 144 k-points, further k-points of its own for the field's response): 8 s on 4 vCPUs (AMD EPYC).", "phonopy, phonon spectrum and thermal properties from given force constants (8 atoms): 5 s on 4 vCPUs (AMD EPYC).", "phonopy, phonon density of states from given force constants (8 atoms): 3 s on 4 vCPUs (AMD EPYC).", "phonopy, phonon dispersion from given force constants (8 atoms): 2 s on 4 vCPUs (AMD EPYC).", "Together these used 4.7 vCPU-hours."]}}